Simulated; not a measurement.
{"formula": "Ru2MnGa", "space_group": "Fm-3m", "property": "relaxed structure and ground state", "method": {"name": "AM05", "program": "VASP 6.6.1", "in_general": "The crystal is relaxed with density functional theory in VASP, a plane-wave PAW code, using AM05, a GGA functional, with spin. DFT starts from a learned potential's guess (PET-MAD or PET-OMat) where that lies near the starting structure, and from the starting structure too where the guess goes far. A few collinear magnetic orders are tried wherever a moment survives, and the relaxation keeps the starting symmetry unless such an order lowers it. All this is at 0 K, for perfectly ordered crystals, without zero-point energy, spin–orbit coupling, a Hubbard U or long-range dispersion forces. VASP gives the energies, forces and stresses, and our own optimiser moves the atoms and the cell, with the stress corrected for the finite cutoff."}, "structure": {"cell": {"a": 5.905}, "sites": [["Ru", "8c", 0.25, 0.25, 0.25], ["Mn", "4a", 0, 0, 0], ["Ga", "4b", 0.5, 0.5, 0.5]], "relaxed_in": "AM05", "starting_structure": "a calculated one from the Materials Cloud three-dimensional crystals database, as copied in the data set Massive Atomic Diversity", "before_relaxation": {"space_group": "Fm-3m", "cell": {"a": 5.913}, "sites": [["Ru", "8c", 0.25, 0.25, 0.25], ["Mn", "4a", 0, 0, 0], ["Ga", "4b", 0.5, 0.5, 0.5]]}}, "values": {"volume_Å3_per_atom": 12.87, "density_g_per_cm3": 10.54, "formation_energy_eV_per_atom": -0.235, "band_gap_eV": 0.0, "magnetic_order": "antiferromagnetic", "net_spin_moment_μB_per_formula_unit": 0.0, "largest_atomic_spin_moment_μB": 2.49}, "notes_on_the_results": {"notes": ["Relaxed Ru₂MnGa: space group Fm-3m, 4 atoms in the primitive cell, 12.87 Å³ per atom, 10.54 g/cm³", "Neighbours: Ru has 4 Mn at 2.56 Å, 4 Ga at 2.56 Å and 6 Ru at 2.95 Å. Mn has 8 Ru at 2.56 Å and 6 Ga at 2.95 Å. Ga has 8 Ru at 2.56 Å and 6 Mn at 2.95 Å.", "Formation energy: −0.235 eV per atom, from hcp Ru (space group P6_3/mmc), fcc Mn (space group Fm-3m, not its usual form) and α-Ga (space group Cmce).", "Magnetism: antiferromagnetic, with no net moment. Spins are opposed in half of the Mn–Mn pairs at 4.18 Å and in all at 5.91 Å. The spins form alternating (111) layers, 3.4 Å apart. The moments within atomic spheres, whose radii are about 0.4 of each atom's shortest bond and so grow with it, are Mn ±2.49 μB.", "This is the lowest state found from eight collinear starts. On the structure relaxed from parallel spins, rougher runs with fewer k-points give the states these energies in meV per Mn, by the share of Mn–Mn pairs that are opposed: this order (half at 4.18 Å and all at 5.91 Å), −44; 2/3 at 4.18 Å and 1/3 at 5.91 Å, −28; 2/3 at 4.18 Å and none at 5.91 Å, −20; parallel, 0. With each relaxed and with the full k-points, this state lies 45 meV per Mn below parallel spins. The list leaves out the state without moments, which lies at +757.", "Band gap (AM05): none, so it is a metal. The density of states at the Fermi level, averaged over about 0.1 eV, is 0.35 per eV per atom."]}, "run_times": {"this_calculation": ["VASP, AM05 single point, 12 runs: from 10 s (4 atoms, 432 k-points, light settings) to 1.8 min (8 atoms, 500 k-points, spin-polarised) on 16 vCPUs, summing to 7.8 min.", "VASP, AM05 single point (16 atoms, 128 k-points, spin-polarised, light settings): 2.0 min on 32 vCPUs (Intel Xeon).", "The learned potential PET-OMat, finite-difference Hessian to precondition DFT's relaxation, 3 runs: from 10 s (8 atoms) to 14 s (4 atoms) on 4 vCPUs (AMD EPYC), summing to 37 s.", "VASP, AM05 relaxation, 3 runs (spin-polarised, 3 steps): from 68 s (4 atoms, 7×7×7 k-mesh) to 3.5 min (8 atoms, 196 k-points) on 16 vCPUs, summing to 6.3 min.", "VASP, AM05 single point with band energies (8 atoms, 500 k-points, bands at 150 k-points, spin-polarised): 3.7 min on 16 vCPUs (Intel Xeon).", "Together these used 5.9 vCPU-hours."]}}